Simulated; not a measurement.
{"formula": "RbBaScSi3O9", "space_group": "P2_1/c", "property": "point defect", "of": {"defect": "O vacancy", "site": ["O", "4e", 0.0998, 0.7149, 0.0048]}, "method": {"name": "HSE06 supercell at one k-point, with the atoms held where r²SCAN left them after a search in PBEsol, and corrected for its size", "program": "VASP 6.6.1, with our DFT code for the band gap and the permittivities, and pydefect 0.10.1 for the correction", "known_error": "Seven anion vacancies' levels were 0.5 eV from measured ones on average."}, "notes": ["Charges from +2 to 0 were calculated, in a supercell of 120 atoms whose images lie 12.4 Å apart. There, at one mean-value k-point, away from Γ, VASP relaxed ten defect structures with PBEsol, and then, with r²SCAN, the best at each charge that the defect held. A relaxation stops, often at its first step in the second functional, once it is predicted to gain under 4 meV more in the first or 8 meV in the second, and that gain is counted. One that runs out of steps may have up to 50 meV left. The size correction (after Kumagai and Oba) uses a static permittivity of 8.5 to 10.1 by axis. Of three sites it is on the one that is lowest at a charge of +2, by 0.07 and 1.64 eV in PBEsol. Its other charges were started only there, and on another site its levels may differ. Of the nine sites that O has, only three were calculated.", "Only the nearest neighbours are listed, so longer bonds may be left out.", "The remaining notes are on the crystal's structure and ground state.", "The gap in r²SCAN is typically 20 to 30% too narrow, by our tests."], "caution": "Some of these results are doubtful; see the notes after them.", "structure": {"cell": {"a": 6.97, "b": 10.226, "c": 13.758, "beta": 120.36}, "sites": [["Rb", "4e", 0.1648, 0.0537, 0.4207], ["Ba", "4e", 0.1711, 0.0588, 0.9122], ["Sc", "4e", 0.4777, 0.5039, 0.7343], ["Si", "4e", 0.1155, 0.2482, 0.6229], ["Si", "4e", 0.2503, 0.7465, 0.816], ["Si", "4e", 0.3698, 0.7357, 0.058], ["O", "4e", 0.0092, 0.2478, 0.2067], ["O", "4e", 0.0998, 0.7149, 0.0048], ["O", "4e", 0.1939, 0.1072, 0.1107], ["O", "4e", 0.2408, 0.6297, 0.7364], ["O", "4e", 0.2793, 0.1275, 0.6536], ["O", "4e", 0.3014, 0.6069, 0.295], ["O", "4e", 0.4097, 0.706, 0.9498], ["O", "4e", 0.44, 0.6132, 0.5899], ["O", "4e", 0.4945, 0.1252, 0.352]], "relaxed_in": "r²SCAN", "starting_structure": "a measured one from the Crystallography Open Database"}, "values": {"host_band_gap_eV": 6.5, "stable_charges": [2, 1, 0], "further_charges_may_be_stable": true, "transition_levels": [{"charges": "+2/+1", "above_valence_band_eV": 3.27, "below_conduction_band_eV": 3.23}, {"charges": "+1/0", "above_valence_band_eV": 3.36, "below_conduction_band_eV": 3.15}]}, "ground_state": {"method": "r²SCAN", "program": "our DFT code", "energy_above_hull_meV_per_atom": 0, "magnetic_order": "none"}, "notes_on_the_results": {"notes": ["VASP then ran HSE06 on three of the defect's structures and on the perfect cell, with the atoms held. Those are the states that were stable in r²SCAN or might become so, and the hybrid hasn't tested any other charge. The valence-band top is the perfect cell's highest level, moved by r²SCAN's step from its k-point to the true top, and the gap of 6.5 eV is HSE06's by our DFT code.", "As the Fermi level rises through the gap, the defect's charge goes from +2 to +1, then 0. (+2/+1) lies 3.27 eV above the valence-band top and 3.23 eV below the conduction-band bottom. (+1/0) lies 3.36 eV above the valence-band top and 3.15 eV below the conduction-band bottom. No negative state was found to be stable in the gap.", "Counting from the valence-band top, the study from r²SCAN's energies, in the same gap, has (+2/+1) at 3.17 eV; (+1/0) at 3.38 eV.", "At a charge of +2, one Si atom nearby moves 1.1 Å away from the site, and then has 4 O at 1.59 to 1.72 Å. At a charge of +1, with one unpaired electron and 47% of the atoms' spin on one Si, one Si atom nearby moves 1.0 Å away from the site, and then has 4 O at 1.59 to 1.73 Å. At a charge of 0, its 2 nearest Si (at first 1.66 Å away) move about 0.25 Å inwards.", "No run was made at a negative charge, since the search stops where PBEsol shows no level of the defect's own for more electrons, so such a state isn't ruled out.", "The charge +1 is stable by only 0.04 eV, which is within this method's error, so it may not be stable at all. HSE06 often makes so wide a gap too narrow, by a few tenths of an eV or, in the widest, by over 2 eV, so levels may lie further from one edge or both than is given, and one just inside the true gap may be missed."]}, "run_times": {"this_property": ["Our DFT code, r²SCAN single point (60 atoms, 12 k-points): 15 s on 16 vCPUs (Intel Xeon).", "Our DFT code, HSE06 single point with band energies (60 atoms, 8 k-points, bands at 1 k-point): 5.2 min on 32 vCPUs (Intel Xeon).", "Our DFT code, r²SCAN single point with band energies (60 atoms, 36 k-points, bands at 4 k-points): 16 s on 16 vCPUs (AMD EPYC).", "Our DFT code, r²SCAN DFPT Γ-point phonons, permittivity and Born charges with their ground state (60 atoms, 12 k-points, further k-points of its own for the field's response): 4.9 min on 16 vCPUs (Intel Xeon).", "pydefect, finite-size charge corrections, 10 runs: 2 to 3 s each on 4 vCPUs, summing to 26 s.", "Its runs, timed or not, include those on the perfect crystal, and the semilocal search for the defect's structures."]}}